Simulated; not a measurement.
{"formula": "LiRhTiO4", "space_group": "Imma", "property": "lattice thermal conductivity", "of": {"temperature_K": 300}, "method": {"name": "harmonic phonons by finite displacements in r²SCAN", "program": "Our DFT code for the forces and phonopy 4.13 for the interpolation, with our own scripts for the force constants and sums", "known_error": "In our tests of r²SCAN, 11 of 136 crystals with a measured structure had an imaginary mode, and in 7 crystals whose lowest mode was at 20i to 73i cm⁻¹, VASP's lay within 9 cm⁻¹ of it."}, "notes": ["Wavevectors q are in the reciprocal axes of the conventional cell.", "The remaining notes are on the crystal's structure and ground state.", "In our tests on compounds of Rh, Ir, Pd, Pt or Au with oxygen or a halogen, the gap in r²SCAN was typically 30 to 50% narrower than HSE06's, which may itself be too wide."], "caution": "Some of these results are doubtful; see the notes after them.", "values": {"conductivity_W_per_m_K": null}, "structure": {"cell": {"a": 5.918, "b": 6.11, "c": 8.186}, "sites": [["Li", "4e", 0, 0.25, 0.6296], ["Rh", "4a", 0, 0, 0], ["Ti", "4c", 0.25, 0.25, 0.25], ["O", "8h", 0, 0.0346, 0.2504], ["O", "8i", 0.2295, 0.25, 0.0106]], "relaxed_in": "r²SCAN", "starting_structure": "a calculated one from the Materials Project"}, "ground_state": {"method": "r²SCAN", "program": "our DFT code", "energy_above_hull_meV_per_atom": 0, "magnetic_order": "none"}, "notes_on_the_results": {"notes": ["No conductivity was calculated, since the Boltzmann equation needs every phonon to be real.", "There are imaginary modes at 4 of the 5 wavevectors that were calculated. The lowest calculated mode is 129i cm⁻¹ at q = (0, 1/2, 1/2). It has 82% of its kinetic energy on Ti and 10% on O. Ti moves furthest. So the crystal would distort at 0 K, unless zero-point motion prevents it. Heat can make such a structure stable, which harmonic phonons can't show."]}, "run_times": {"this_property": ["Our DFT code, r²SCAN single point (14 atoms, 6×6×6 k-mesh): 13 s on 4 vCPUs (Intel Xeon).", "Our DFT code, r²SCAN single point, 64 runs: from 10 s (14 atoms, 6×6×6 k-mesh) to 66 s (28 atoms, 108 k-points) on 16 vCPUs (Intel Xeon), summing to 31 min.", "Our DFT code, r²SCAN DFPT permittivity and Born charges with their ground state (14 atoms, 144 k-points, further k-points of its own for the field's response): 23 s on 16 vCPUs (Intel Xeon).", "phonopy, phonon spectrum and thermal properties from given force constants (14 atoms): 10 s on 4 vCPUs (AMD EPYC).", "phonopy, phonon density of states from given force constants (14 atoms): 6 s on 4 vCPUs (AMD EPYC).", "Together these used 8.3 vCPU-hours."]}}